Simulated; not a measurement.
{"formula": "Li3SmBi2S6", "space_group": "C2/m", "property": "effective masses", "method": {"name": "r²SCAN without spin–orbit coupling or phonons, as the bare bands' conductivity masses, averaged over each edge's carriers at 300 K", "program": "Our DFT code and BoltzTraP2 26.3.1", "known_error": "Without spin–orbit coupling, masses in compounds of Tl, Pb, Bi, Po or At can be far off, and in our tests on two lead chalcogenides were about four times the measured ones or more."}, "notes": ["A carrier's mass is the harmonic mean over directions.", "The distance to the next band is the least at one k-point, among the states within 0.1 eV of the edge.", "Spin–orbit coupling on its heavy atoms can change the masses markedly.", "Real 4f levels, which are left out, can lie within the gap, and then take the place of a band edge.", "Coordinates of k are in the reciprocal axes of the conventional cell.", "The remaining notes are on the crystal's structure and ground state.", "Sm is calculated as trivalent, with its 4f electrons held in the core, so their moment and levels are left out. Its PAW file is pslibrary's, regenerated with an added f projector that was set by agreement with VASP.", "Sm's empty 4f level may really lie below the conduction band, and narrow the gap.", "Without spin–orbit coupling, the gap in r²SCAN of a compound of Pb, Bi or Po can be far wider than the real one, as it is in PbTe and Bi₂Te₃.", "With spin–orbit coupling a gap in r²SCAN is usually too narrow, so it needn't be nearer the real one than the gap without.", "The ground state's values with spin–orbit coupling are our DFT code's without it, plus the changes that VASP finds in r²SCAN, since our DFT code can't add it with our PAW files that hold 4f electrons in the core."], "caution": "The crystal's structure or ground state is in some doubt; see the notes after the results.", "structure": {"cell": {"a": 6.892, "b": 11.963, "c": 6.674, "beta": 109.94}, "sites": [["Li", "2a", 0, 0, 0], ["Li", "4g", 0, 0.3205, 0], ["Sm", "2d", 0, 0.5, 0.5], ["Bi", "4h", 0, 0.1654, 0.5], ["S", "4i", 0.2521, 0, 0.7577], ["S", "8j", 0.2485, 0.1658, 0.2414]], "relaxed_in": "r²SCAN", "starting_structure": "a calculated one from the Alexandria database"}, "values": {"electron_mass_mₑ": 0.57, "electron_masses_by_direction_mₑ": {"at 3° from a": 0.38, "along b": 0.42, "at 3° from the normal to the ab plane": 4.5}, "electron_density_of_states_mass_mₑ": 1.1, "effective_density_of_conduction_states_at_300_K_per_cm3": 3e+19, "conduction_bottom_at": "near k = (0, 0, 0.17)", "distance_to_the_next_conduction_band_eV": 0.55, "hole_mass_mₑ": 0.51, "hole_masses_by_direction_mₑ": {"at 11° from a": 0.25, "at 11° from the normal to the ab plane": 0.92, "along b": 1.2}, "hole_density_of_states_mass_mₑ": 0.7, "effective_density_of_valence_states_at_300_K_per_cm3": 1.5e+19, "valence_top_at": "zone-boundary point k = (0, 1, 0)", "distance_to_the_next_valence_band_eV": 0.7}, "ground_state": {"method": "r²SCAN", "program": "our DFT code", "energy_above_hull_meV_per_atom": 0, "magnetic_order_without_4f_moments": "none"}, "notes_on_the_results": {"notes": ["The remaining notes are on the crystal's structure and ground state.", "The ground state's band edges weren't searched for again with spin–orbit coupling, so its gap with that may be too wide."]}, "run_times": {"this_property": ["Our DFT code, r²SCAN single point with band energies, 5 runs (12 atoms, 36 k-points): from 10 s (bands at 68 k-points) to 23 s (bands at 294 k-points) on 16 vCPUs, summing to 72 s.", "Our DFT code, r²SCAN single point with band energies (12 atoms, 36 k-points, bands at 1 k-point): 9 s on 4 vCPUs (Intel Xeon).", "BoltzTraP2, band interpolation and Boltzmann transport (12 atoms, 4 bands, 581 irreducible k-points): 8 s on 4 vCPUs (AMD EPYC).", "Together these used 20 vCPU-minutes."]}}